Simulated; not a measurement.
{"formula": "BaRu2Ge2", "space_group": "I4/mmm", "property": "relaxed structure and formation energy", "method": {"name": "r²SCAN", "program": "dft", "known_error": "On alloys and other crystals with few anions or none in our tests, it missed measured formation enthalpies by 0.05 eV per atom and volumes by 1.5% on average. Its competing phases and elements may have used any of our builds. Put on one zero, their energies agreed within 0.13 meV per atom in nine of ten, but about one magnetic run in fifty ended in another state."}, "notes": ["A learned potential took the relaxation's first steps, and DFT finished it. No distortion of lower symmetry was looked for, except any that an order of spins or orbitals brings, so the crystal may be unstable against one.", "The hull is built from a list of measured and predicted phases of these elements, in the same method. Most of those were relaxed by a learned potential and then loosely by DFT, which in a few left the potential's cell as it was.", "In our tests the cohesive energies of 22 transition metals missed by 0.4 eV per atom on average, and a compound carries its elements' errors in proportion.", "The states at the Fermi level are averaged over about 0.1 eV.", "The formation energy is relative to bcc Ba, hcp Ru and diamond Ge."], "structure": {"cell": {"a": 4.374, "c": 11.131}, "sites": [["Ba", "2a", 0, 0, 0], ["Ru", "4d", 0, 0.5, 0.25], ["Ge", "4e", 0, 0, 0.3436]], "relaxed_in": "r²SCAN", "before_relaxation": {"source": "a calculated one from the Alexandria database", "space_group": "I4/mmm", "cell": {"a": 4.416, "c": 11.144}, "sites": [["Ba", "2a", 0, 0, 0], ["Ru", "4d", 0, 0.5, 0.25], ["Ge", "4e", 0, 0, 0.3446]]}}, "values": {"formation_energy_eV_per_atom": -0.512, "energy_above_hull_meV_per_atom": 26, "cohesive_energy_eV_per_atom": 4.99, "band_gap_eV": 0.0, "states_at_fermi_level_per_eV_per_atom": 0.37, "unenhanced_sommerfeld_coefficient_mJ_per_K2_per_mol_of_atoms": 0.86, "density_g_per_cm3": 7.56, "volume_Å3_per_atom": 21.3, "magnetic_order": "none", "dimensions_of_bonding": 3, "is_polar": false, "nearest_neighbours_Å": {"Ru–Ge": 2.42, "Ba–Ru": 3.54}, "neighbours": {"Ba": "8 Ru at 3.54 Å and 8 Ge at 3.55 Å [2 more Ge at 3.82 Å]", "Ru": "4 Ge at 2.42 Å, 4 Ru at 3.09 Å and 4 Ba at 3.54 Å", "Ge": "4 Ru at 2.42 Å, 1 Ge at 3.48 Å and 4 Ba at 3.55 Å [1 more Ba at 3.82 Å]"}, "lowest_mixture_of_other_formulas": [{"formula": "BaRuGe", "space_group": "P4/nmm", "share_of_atoms": 0.6, "formation_energy_eV_per_atom": -0.507, "structure_is_from": "OQMD"}, {"formula": "Ru2Ge3", "space_group": "Pbcn", "share_of_atoms": 0.333, "formation_energy_eV_per_atom": -0.326, "structure_is_from": "the Materials Project"}, {"formula": "Ru", "share_of_atoms": 0.067}], "energy_above_that_mixture_meV_per_atom": -99}, "notes_on_the_results": {"notes": ["The crystal lies 26 meV per atom above another structure of this formula, one from the Materials Project in space group Fddd. That structure has a formation energy of −0.538 eV per atom and 21.6 Å³ per atom, and is listed with 10 atoms in its primitive cell. On its own mesh of k-points, that structure's gap is zero in r²SCAN. The Materials Project or the COD lists a sample in that space group.", "The relaxed crystal is itself among the listed phases, one built by analogy with a form of SrRu₂Ge₂.", "No lower state came from starting with parallel spins."]}, "run_times": {"relaxation_and_ground_state": ["The learned potential PET-MAD, first guess at the structure, which DFT may not use (5 atoms): 13 s on 4 vCPUs (AMD EPYC).", "r²SCAN single point, 5 runs (5 atoms): from 6 s (288 k-points, light settings) to 11 s (100 k-points, spin-polarised) on 4 vCPUs, summing to 39 s.", "r²SCAN relaxation (5 atoms, 400 k-points, 5 steps): 11 s on 4 vCPUs (AMD EPYC).", "r²SCAN single point with band energies (5 atoms, 400 k-points, bands at 184 k-points): 17 s on 4 vCPUs (Intel Xeon).", "Together these used 5.3 vCPU-minutes."]}}